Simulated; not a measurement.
{"material": "amorphous Si₅₇P₁₆Ti₁₅La₁₂ oxide", "family": "silicate glasses and oxynitrides", "design": {"base": "Si", "second": "Ti", "second_percent": 15, "third": "P", "third_percent": 16, "fourth": "La", "fourth_percent": 12, "nitrogen": 0}, "nominal_atomic_percent": {"La": 3.97, "O": 66.89, "P": 5.3, "Si": 18.87, "Ti": 4.97}, "method": "One cell of this glass, which learned potentials quenched from the melt and DFT then relaxed. One cell's values scatter about the glass's. Springs kept the hot anions from pairing. So fast a quench leaves more disorder than a real glass has, and the composition may really crystallise or unmix. VASP then calculated the cells in r²SCAN+rVV10 at one k-point, without spin. A cell counts as relaxed if no force is over 0.15 eV/Å. A learned potential proposes how the ions follow a strain or a field, and directions in which it slides are pinned. That can leave one cell's modulus a fifth too high. The moduli are Voigt's averages, an upper bound. Neighbours are counted within 1.32 times the cation's usual distance to its three nearest anions, and their means are over the cations. The mean bond length averages each kind of bond's median. The formation energy is from the elements' crystals and molecules, whose runs had their own cutoff and k-meshes, with no correction. The electrons' responses are plain r²SCAN's. The spectrum is of independent electrons on a finer mesh, with the empty bands raised by HSE06's shift. Tauc's line is fitted where α is 30,000 to 200,000 per cm, and no gap is given where it ends well below the cells' lowest transitions. The index is at 633 nm, from ε∞ in a finite field, with that spectrum's dispersion.", "check_against_measurements": {"summary": "Against measurements on dense films and bulk glasses of oxides and oxynitrides, this method's mean error, and its root-mean-square error in a change, were: density 1% low and 5% (45 cases); Young's modulus 18% low and 21% (29 cases); index 1% high and 3% (34 cases); dielectric constant κ 3% low and 37% (76 cases); Tauc gap 13% low and 23% (31 cases, and 1 with no value). Over amorphous materials of all sorts, they were 1% high and 2% for 50 bond lengths, and 1% high and 13% for 53 coordination numbers. No formation energy or thermal conductivity was compared.", "properties": {"density": {"bar": "met", "least_change_taken_as_resolved": "12%"}, "Young's modulus": {"bar": "missed, with an error in a change of 21% (23% among films), against a bar of 11% and 64% for predicting no change", "least_change_taken_as_resolved": "26%"}, "refractive index": {"bar": "missed, with an error in a change of 4.1% among films, against a bar of 3.5% and 19% for predicting no change", "least_change_taken_as_resolved": "7%"}, "dielectric constant κ": {"bar": "missed, with an error in a change of 37% (45% among films), against a bar of 15% and 90% for predicting no change", "least_change_taken_as_resolved": "57%"}, "Tauc gap": {"bar": "missed, with an error in a change of 23%, against a bar of 9% and 39% for predicting no change", "least_change_taken_as_resolved": "26%"}, "mean bond length": {"bar": "missed, with an error in a change of 2.7% among films, against a bar of 2% and 22% for predicting no change", "least_change_taken_as_resolved": "4%"}, "mean coordination number": {"bar": "missed, with an error in a change of 13% (15% among films), against a bar of 10% and 69% for predicting no change", "least_change_taken_as_resolved": "17%"}}}, "atoms_in_the_cell": {"La": 5, "O": 68, "P": 5, "Si": 19, "Ti": 5}, "density_g_per_cm3": 3.249, "youngs_modulus_gpa": 77.237, "mean_coordination": 4.647, "mean_bond_length_angstrom": 1.868, "formation_energy_ev_per_atom": -3.044, "bulk_modulus_gpa": 48.342, "shear_modulus_gpa": 31.302, "failures": [], "structure_from_the_learned_potential": {"cubic_cell_side_angstrom": 11.136, "positions_angstrom": {"La": [[7.582, 5.644, 3.12], [8.157, 7.161, 9.58], [9.609, 8.483, 5.144], [9.233, 9.727, 1.038], [0.572, 2.222, 10.602]], "O": [[1.768, 4.678, 2.258], [4.327, 0.896, 10.295], [9.789, 2.903, 6.788], [2.336, 3.605, 11.024], [2.163, 9.139, 4.702], [3.343, 4.864, 6.909], [3.166, 7.149, 3.238], [2.039, 11.061, 9.001], [8.715, 9.347, 6.966], [8.671, 3.547, 4.3], [2.445, 6.893, 5.797], [3.778, 2.12, 3.604], [3.967, 10.812, 4.094], [4.645, 8.795, 5.589], [10.493, 10.086, 3.508], [1.548, 0.635, 3.337], [0.577, 5.984, 10.466], [5.645, 7.838, 10.144], [9.557, 3.388, 10.68], [0.822, 7.368, 1.408], [4.601, 8.282, 1.375], [0.295, 3.986, 4.077], [8.171, 5.342, 0.486], [10.529, 5.335, 2.255], [1.495, 6.419, 8.178], [1.31, 2.52, 6.273], [8.077, 1.346, 5.687], [3.942, 7.134, 8.053], [7.907, 3.137, 1.509], [4.504, 9.596, 8.736], [8.859, 0.644, 8.112], [8.466, 9.612, 9.66], [3.601, 0.421, 1.606], [0.484, 0.02, 5.723], [3.456, 5.994, 0.863], [7.355, 8.267, 0.853], [9.385, 6.032, 4.958], [5.755, 10.276, 0.412], [5.546, 6.176, 2.568], [10.299, 8.025, 10.838], [7.071, 3.39, 10.39], [0.608, 7.17, 3.945], [1.583, 8.342, 10.38], [10.184, 1.442, 4.015], [0.3, 1.688, 8.263], [10.757, 9.893, 8.391], [6.367, 7.934, 7.664], [3.067, 10.766, 6.625], [0.021, 2.926, 1.759], [7.024, 5.401, 8.699], [3.791, 4.45, 4.251], [4.991, 3.115, 6.126], [8.314, 0.77, 0.772], [3.158, 1.9, 7.884], [7.314, 7.78, 4.741], [5.131, 3.484, 8.694], [7.672, 1.301, 3.132], [0.44, 4.001, 8.851], [5.398, 0.972, 7.717], [7.488, 2.896, 7.833], [4.134, 3.728, 1.818], [9.493, 7.661, 2.62], [0.028, 10.91, 11.043], [5.979, 3.504, 3.485], [5.532, 5.799, 5.672], [0.157, 4.728, 6.635], [5.957, 1.527, 1.309], [9.957, 6.265, 8.518]], "P": [[0.364, 4.114, 2.571], [0.549, 7.417, 11.008], [8.272, 3.885, 0.097], [4.512, 3.445, 3.286], [7.461, 1.624, 1.638]], "Si": [[4.665, 2.42, 7.56], [5.86, 8.66, 0.439], [0.234, 5.63, 8.794], [4.214, 6.866, 2.035], [0.143, 0.223, 4.139], [8.522, 1.881, 7.162], [8.679, 1.932, 4.307], [9.116, 10.166, 8.292], [3.48, 9.897, 5.337], [5.068, 8.115, 8.641], [2.784, 6.337, 7.267], [6.688, 3.879, 8.84], [2.893, 4.49, 1.044], [4.454, 4.594, 5.765], [10.889, 6.918, 2.579], [0.239, 3.172, 7.378], [2.145, 7.561, 4.384], [4.865, 0.468, 0.583], [3.154, 0.678, 3.144]], "Ti": [[1.531, 0.898, 7.046], [10.088, 4.484, 5.317], [0.795, 10.002, 9.728], [5.99, 7.595, 5.865], [3.984, 0.17, 8.605]]}}, "structure_relaxed_by_dft": {"cubic_cell_side_angstrom": 11.148, "positions_angstrom": {"La": [[7.583, 5.644, 3.132], [8.16, 7.166, 9.6], [9.606, 8.501, 5.137], [9.243, 9.731, 1.022], [0.542, 2.238, 10.621]], "O": [[1.762, 4.671, 2.262], [4.34, 0.917, 10.295], [9.799, 2.906, 6.81], [2.326, 3.594, 11.042], [2.169, 9.148, 4.705], [3.348, 4.868, 6.912], [3.159, 7.152, 3.24], [2.06, 11.094, 9.004], [8.739, 9.342, 6.99], [8.682, 3.56, 4.304], [2.435, 6.901, 5.807], [3.785, 2.127, 3.602], [3.973, 10.829, 4.099], [4.651, 8.799, 5.595], [10.51, 10.1, 3.51], [1.55, 0.642, 3.337], [0.596, 5.982, 10.492], [5.636, 7.845, 10.158], [9.554, 3.423, 10.679], [0.819, 7.371, 1.411], [4.604, 8.293, 1.379], [0.287, 3.979, 4.084], [8.165, 5.353, 0.499], [10.538, 5.335, 2.266], [1.495, 6.415, 8.188], [1.311, 2.513, 6.271], [8.079, 1.36, 5.698], [3.937, 7.141, 8.065], [7.922, 3.139, 1.503], [4.51, 9.608, 8.734], [8.874, 0.64, 8.121], [8.494, 9.627, 9.684], [3.607, 0.429, 1.602], [0.494, 0.021, 5.726], [3.445, 5.999, 0.865], [7.361, 8.287, 0.845], [9.398, 6.046, 4.958], [5.747, 10.29, 0.398], [5.542, 6.183, 2.571], [10.298, 7.996, 10.862], [7.067, 3.406, 10.41], [0.605, 7.178, 3.951], [1.568, 8.346, 10.394], [10.189, 1.444, 4.029], [0.316, 1.687, 8.265], [10.783, 9.923, 8.41], [6.371, 7.94, 7.672], [3.08, 10.772, 6.633], [0.011, 2.928, 1.762], [7.039, 5.404, 8.702], [3.8, 4.452, 4.252], [5.013, 3.124, 6.127], [8.322, 0.764, 0.789], [3.173, 1.9, 7.864], [7.325, 7.781, 4.746], [5.135, 3.487, 8.699], [7.677, 1.318, 3.138], [0.446, 4.003, 8.855], [5.414, 0.973, 7.724], [7.493, 2.889, 7.855], [4.13, 3.733, 1.821], [9.503, 7.673, 2.624], [0.056, 10.919, 11.049], [5.985, 3.507, 3.471], [5.542, 5.807, 5.673], [0.166, 4.721, 6.626], [5.971, 1.53, 1.311], [9.975, 6.266, 8.554]], "P": [[0.361, 4.11, 2.582], [0.543, 7.416, 11.026], [8.269, 3.902, 0.1], [4.518, 3.45, 3.283], [7.47, 1.629, 1.643]], "Si": [[4.683, 2.424, 7.558], [5.859, 8.674, 0.437], [0.242, 5.631, 8.829], [4.21, 6.872, 2.036], [0.146, 0.23, 4.142], [8.531, 1.884, 7.177], [8.685, 1.942, 4.314], [9.137, 10.177, 8.31], [3.49, 9.905, 5.338], [5.071, 8.121, 8.648], [2.784, 6.339, 7.272], [6.692, 3.883, 8.854], [2.887, 4.492, 1.044], [4.462, 4.602, 5.766], [10.897, 6.92, 2.585], [0.246, 3.17, 7.381], [2.144, 7.568, 4.389], [4.873, 0.48, 0.576], [3.161, 0.684, 3.143]], "Ti": [[1.548, 0.898, 7.049], [10.09, 4.493, 5.33], [0.828, 10.022, 9.731], [5.998, 7.602, 5.872], [4.003, 0.172, 8.614]]}}, "run_times": ["melt and quench on the learned potential PET-MAD-S 1.6 (with VASP's single points, to correct its pressure), 6 runs (97 to 103 atoms): 6,546 to 9,754 s each on 4 vCPUs (AMD EPYC).", "r²SCAN+rVV10 relaxation in VASP, 6 runs (97 to 103 atoms): 338 to 1,916 s each on 16 vCPUs (AMD EPYC, Intel Xeon).", "r²SCAN response to a field in VASP, 4 runs (97 to 103 atoms): 1,600 to 3,538 s each on 16 vCPUs (AMD EPYC, Intel Xeon).", "r²SCAN+rVV10 force constants in VASP, 4 runs (97 to 103 atoms): 842 to 1,169 s each on 16 vCPUs (AMD EPYC).", "r²SCAN+rVV10 elastic constants in VASP, 5 runs (97 to 103 atoms): 913 to 1,386 s each on 16 vCPUs (AMD EPYC, Intel Xeon).", "HSE06 levels in VASP, 4 runs (97 to 103 atoms): 236 to 263 s each on 16 vCPUs (AMD EPYC, Intel Xeon).", "r²SCAN optical spectrum in VASP, 4 runs (97 to 103 atoms): 531 to 3,849 s each on 16 vCPUs (AMD EPYC, Intel Xeon).", "r²SCAN response to a field in VASP (again, by damped steps, as the Born charges had missed their sum rule) (97 atoms): 1,914 s on 16 vCPUs (Intel Xeon).", "r²SCAN+rVV10 elastic constants in VASP, with no result: 1,666 s on 16 vCPUs (AMD EPYC).", "r²SCAN response to a field in VASP (again, by damped steps, as the Born charges had missed their sum rule), with no result: 5,177 s on 16 vCPUs (AMD EPYC)."]}